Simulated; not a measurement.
{"formula": "C10H14Cl2N4OZn", "space_group": "P-1", "property": "relaxed structure and formation energy", "method": {"name": "r²SCAN+rVV10", "program": "dft", "known_error": "On molecular and organic crystals with hydrogen in our tests, none with a Hubbard U, it put 14 formation energies 0.1 eV per atom below their measured enthalpies, and made volumes 5% too small, on average. Its competing phases and elements may have used any of our builds. Put on one zero, their energies agreed within 0.13 meV per atom in nine of ten, but about one magnetic run in fifty ended in another state."}, "notes": ["The hull is built from a list of measured and predicted phases of these elements, in the same method. Most of those were relaxed by a learned potential and then loosely by DFT, which in a few left the potential's cell as it was.", "The formation energy leaves out zero-point energy, which matters with so much hydrogen, and in our tests those of compounds rich in N–H bonds lay 0.06 to 0.19 eV per atom below their measured enthalpies.", "The cohesive energy is relative to free atoms, and not to free molecules.", "An organic compound can lie far above the hull and still keep, since its bonds change only over high barriers.", "The groups are judged by their atoms' distances, and leave out bonds to metals.", "A label such as C1 counts that element's sites, in the structure's order.", "The formation energy is relative to hcp Zn, graphite, O₂ molecules, N₂ molecules, H₂ molecules and Cl₂ molecules.", "Our list of phases has no other structure of this formula, so none was compared.", "In a crystal of molecules, the gap in r²SCAN+rVV10 was typically 35 to 45% narrower than by G₀W₀ in our tests."], "structure": {"cell": {"a": 7.185, "b": 8.597, "c": 11.893, "alpha": 106.88, "beta": 102.27, "gamma": 101.28}, "sites": [["Zn", "2i", 0.1394, 0.3258, 0.3978], ["C", "2i", 0.0394, 0.744, 0.0446], ["C", "2i", 0.0721, 0.7881, 0.1704], ["C", "2i", 0.1409, 0.852, 0.9967], ["C", "2i", 0.2046, 0.9426, 0.2493], ["C", "2i", 0.2364, 0.9889, 0.3828], ["C", "2i", 0.2749, 0.0045, 0.0753], ["C", "2i", 0.2856, 0.3321, 0.6348], ["C", "2i", 0.3059, 0.0512, 0.2012], ["C", "2i", 0.3337, 0.5285, 0.8358], ["C", "2i", 0.4342, 0.2655, 0.8149], ["O", "2i", 0.3003, 0.1786, 0.5713], ["N", "2i", 0.2233, 0.4272, 0.577], ["N", "2i", 0.2321, 0.8696, 0.433], ["N", "2i", 0.2641, 0.1498, 0.443], ["N", "2i", 0.3334, 0.3647, 0.7561], ["H", "2i", -0.0061, 0.7045, 0.2081], ["H", "2i", 0.0658, 0.3745, 0.0175], ["H", "2i", 0.1143, 0.8184, 0.8984], ["H", "2i", 0.2288, 0.5453, 0.6297], ["H", "2i", 0.2291, 0.7507, 0.383], ["H", "2i", 0.2015, 0.5639, 0.8005], ["H", "2i", 0.2391, 0.8938, 0.5228], ["H", "2i", 0.3333, 0.5197, 0.9253], ["H", "2i", 0.3557, 0.0874, 0.0379], ["H", "2i", 0.3689, 0.2489, 0.8871], ["H", "2i", 0.412, 0.1689, 0.2626], ["H", "2i", 0.4146, 0.1413, 0.75], ["H", "2i", 0.4075, 0.67, 0.1453], ["H", "2i", 0.4656, 0.6267, 0.8463], ["Cl", "2i", 0.1851, 0.8188, 0.6886], ["Cl", "2i", 0.234, 0.4751, 0.2862]], "relaxed_in": "r²SCAN+rVV10", "before_relaxation": {"source": "a measured one from the Crystallography Open Database", "space_group": "P-1", "cell": {"a": 7.402, "b": 8.68, "c": 11.942, "alpha": 106.32, "beta": 102.2, "gamma": 101.71}, "sites": [["Zn", "2i", 0.139, 0.3259, 0.3964], ["C", "2i", 0.0474, 0.7522, 0.0463], ["C", "2i", 0.0765, 0.7941, 0.1706], ["C", "2i", 0.1498, 0.8596, 0.9995], ["C", "2i", 0.2074, 0.9447, 0.2499], ["C", "2i", 0.2368, 0.99, 0.3836], ["C", "2i", 0.282, 0.0076, 0.078], ["C", "2i", 0.2826, 0.3283, 0.6332], ["C", "2i", 0.3108, 0.0521, 0.2031], ["C", "2i", 0.3378, 0.522, 0.8344], ["C", "2i", 0.4257, 0.2563, 0.8106], ["O", "2i", 0.2935, 0.1749, 0.5701], ["N", "2i", 0.2241, 0.4231, 0.576], ["N", "2i", 0.2396, 0.8716, 0.4335], ["N", "2i", 0.2565, 0.147, 0.4414], ["N", "2i", 0.3305, 0.3584, 0.7535], ["H", "2i", 0.0085, 0.7216, 0.2014], ["H", "2i", 0.0408, 0.3479, 0.0063], ["H", "2i", 0.1295, 0.8318, 0.9159], ["H", "2i", 0.2223, 0.5227, 0.6138], ["H", "2i", 0.2254, 0.7707, 0.3888], ["H", "2i", 0.2275, 0.5549, 0.8019], ["H", "2i", 0.2555, 0.8957, 0.5105], ["H", "2i", 0.3376, 0.5162, 0.9135], ["H", "2i", 0.3524, 0.0781, 0.0468], ["H", "2i", 0.3768, 0.2454, 0.8771], ["H", "2i", 0.3983, 0.1528, 0.2552], ["H", "2i", 0.4011, 0.1476, 0.7517], ["H", "2i", 0.4381, 0.6911, 0.1596], ["H", "2i", 0.453, 0.6027, 0.8411], ["Cl", "2i", 0.1801, 0.8087, 0.6847], ["Cl", "2i", 0.238, 0.4768, 0.2871]]}}, "values": {"formation_energy_eV_per_atom": -0.244, "energy_above_hull_meV_per_atom": 216, "cohesive_energy_eV_per_atom": 4.5, "band_gap_eV": 3.82, "gap_is_direct": true, "least_direct_gap_eV": 3.82, "density_g_per_cm3": 1.72, "volume_Å3_per_atom": 10.32, "magnetic_order": "none", "covalent_groups_of_non_metals_per_formula_unit": {"C10H14N4O": 1}, "dimensions_of_bonding": 0, "is_polar": false, "nearest_neighbours_Å": {"N–H": 1.01, "C–H": 1.08, "C–N": 1.3, "C–O": 1.35, "C–C": 1.39, "Zn–N": 1.96, "Zn–Cl": 2.21}, "neighbours": {"Zn": "2 N at 1.96 and 2.04 Å and 2 Cl at 2.21 and 2.27 Å [ZnN₂Cl₂, with angles of 80 to 126°]", "C1, C2, C3, C6 and C8": "1 H at 1.08 to 1.09 Å and 2 C at 1.39 to 1.40 Å (C–C–C 120°)", "C4": "3 C (2 at 1.40 and 1 at 1.47 Å)", "C5": "2 N at 1.31 and 1.33 Å (125° apart) and 1 C at 1.47 Å", "C7": "2 N at 1.30 and 1.34 Å and 1 O at 1.35 Å", "C9 and C10": "3 H at 1.08 to 1.10 Å and 1 N at 1.45 Å", "O": "1 C at 1.35 Å and 1 N at 1.43 Å (C–O–N 113°)", "N1": "1 H at 1.02 Å, 1 C at 1.30 Å and 1 Zn at 1.96 Å (C–N–Zn 115°)", "N2": "2 H at 1.01 and 1.02 Å (117° apart) and 1 C at 1.33 Å", "N3": "1 C at 1.31 Å, 1 O at 1.43 Å (C–N–O 110°) and 1 Zn at 2.04 Å", "N4": "3 C (1 at 1.34 and 2 at 1.45 Å)", "H1, H2, H3, H6, H8, H9, H10, H11, H12, H13 and H14": "1 C at 1.08 to 1.10 Å", "H4, H5 and H7": "1 N at 1.01 to 1.02 Å, facing 1 Cl at 2.32 to 2.35 Å (N–H···Cl 154 to 175°)", "Cl1 and Cl2": "1 Zn at 2.21 to 2.27 Å"}, "lowest_mixture_of_other_formulas": [{"formula": "NH4Cl", "space_group": "P-43m", "share_of_atoms": 0.312, "formation_energy_eV_per_atom": -0.706, "structure_is_from": "the Materials Project"}, {"formula": "C", "share_of_atoms": 0.312}, {"formula": "Zn2(NH3)2(NH2)3Cl", "space_group": "P2_12_12", "share_of_atoms": 0.208, "formation_energy_eV_per_atom": -0.512, "structure_is_from": "OQMD"}, {"formula": "NH3·H2O", "space_group": "Pbca", "share_of_atoms": 0.146, "formation_energy_eV_per_atom": -0.675}, {"formula": "ZnO", "space_group": "P6_3mc", "share_of_atoms": 0.021, "formation_energy_eV_per_atom": -1.665, "structure_is_from": "the Materials Project"}], "energy_above_that_mixture_meV_per_atom": 216}, "measured": ["Measured at 100 K: a = 7.402 Å, b = 8.680 Å, c = 11.942 Å, α = 106.32°, β = 102.20° and γ = 101.71° (Bolotin et al., Inorganic chemistry, 2014; COD 4341087). The relaxed volume is 4.4% smaller. In the measured cell, the relaxed fractional coordinates put every atom but H within 0.09 Å of its measured place, and every H within 0.26 Å. A measured place of H is often rough, above all where it was found with X-rays, which hardly see H and put it too near the atom that it is bonded to."], "notes_on_the_results": {"notes": ["DFT reaches this structure both by itself and after a learned potential has taken the relaxation's first steps. No distortion of lower symmetry was looked for, except any that an order of spins or orbitals brings, so the crystal may be unstable against one.", "The strongest bonds, judged by their lengths, form separate ZnC₁₀ON₄H₁₄Cl₂ groups, and the shortest contact between those is H–Cl at 2.32 Å. Between atoms other than H it is N–Cl at 3.27 Å.", "No moments survive from a start with parallel spins.", "The band gap is direct, at the zone-boundary point k = (0.5, 0, −0.5). The valence bands are as high at the zone-boundary point k = (0, 0.5, 0), to within 0.01 eV. Here k is in the reciprocal axes of the conventional cell."]}, "run_times": {"relaxation_and_ground_state": ["The learned potential PET-MAD, first guess at the structure, which DFT may not use (64 atoms): 31 s on 4 vCPUs (AMD EPYC).", "r²SCAN+rVV10 single point, 2 runs (64 atoms, 18 k-points, spin-polarised): 27 to 32 s each on 16 vCPUs.", "r²SCAN+rVV10 relaxation, 3 runs (64 atoms): from 20 s (72 k-points, 2 steps) to 63 s (18 k-points, 15 steps) on 16 vCPUs, summing to 1.9 min.", "r²SCAN+rVV10 single point with band energies, 2 runs (64 atoms, 18 k-points): 15 s (bands at 62 k-points) and 48 s (bands at 92 k-points) on 16 vCPUs.", "Together these used 64 vCPU-minutes."]}}